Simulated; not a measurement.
{"formula": "Ti3Ni2Al", "space_group": "Pmc2_1", "property": "Bader charges", "method": {"name": "r²SCAN, with Bader's analysis of the density", "program": "our DFT code", "known_error": "In our tests on over 100 crystals, our DFT code's and VASP's mean charges of an element differed by 0.01 e in the median, and by about 0.3 e at most, in perchlorates, where our DFT code's match a calculation with all the electrons."}, "notes": ["Sites are numbered by element in the order of the structure's list, and are given only where an element's atoms differ by 0.05 e or more.", "A Bader charge is not an oxidation state: in a salt it's usually smaller, and in an alloy it also counts how the atoms share the space.", "Our own script averages the atoms' charges, and gives any maximum of the density on a bond between two like atoms of a non-metal or metalloid to those atoms.", "Electrons between the atoms, as in an electride, count as an atom's unless the density has a maximum there."], "caution": "The crystal's structure or ground state is in some doubt; see the notes after the results.", "values": {"mean_charges_e": {"Ti": 1.16, "Ni": -2.06, "Al": 0.64}, "charges_of_unlike_sites_e": {"Ti1": 1.09, "Ti2": 1.2, "Ti3": 1.19, "Ni1": -1.96, "Ni2": -2.16}, "mean_basin_volumes_Å3": {"Ti": 11.1, "Ni": 20.5, "Al": 12.7}}, "structure": {"cell": {"a": 4.273, "b": 7.247, "c": 5.618}, "sites": [["Ti", "2a", 0, 0.0581, 0], ["Ti", "2a", 0, 0.3365, 0.3371], ["Ti", "2b", 0.5, 0.1719, 0.6784], ["Ni", "2a", 0, 0.337, 0.7649], ["Ni", "2b", 0.5, 0.1551, 0.2629], ["Al", "2b", 0.5, 0.4519, 0.0347]], "relaxed_in": "r²SCAN", "starting_structure": "a calculated one from the Alexandria database"}, "ground_state": {"method": "r²SCAN", "program": "our DFT code", "energy_above_hull_meV_per_atom": 87, "magnetic_order": "antiferromagnetic"}, "notes_on_the_results": {"notes": ["The remaining notes are on the crystal's structure and ground state.", "Only some starts reach its moments, and DFT often gives such a metal moments that the real one lacks, so this one's may not be real."]}, "run_times": {"this_property": ["Our DFT code, r²SCAN single point with Bader charges (24 atoms, 288 k-points, spin-polarised): 3.4 min on 16 vCPUs (AMD EPYC)."]}}